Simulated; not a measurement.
{"formula": "LaGeS3", "space_group": "Pna2_1", "property": "Bader charges", "method": {"name": "r²SCAN, with Bader's analysis of the density", "program": "our DFT code", "known_error": "In our tests on over 100 crystals, our DFT code's and VASP's mean charges of an element differed by 0.01 e in the median, and by about 0.3 e at most, in perchlorates, where our DFT code's match a calculation with all the electrons."}, "notes": ["Sites are numbered by element in the order of the structure's list, and are given only where an element's atoms differ by 0.05 e or more.", "A Bader charge is not an oxidation state: in a salt it's usually smaller, and in an alloy it also counts how the atoms share the space.", "Our own script averages the atoms' charges, and gives any maximum of the density on a bond between two like atoms of a non-metal or metalloid to those atoms.", "Electrons between the atoms, as in an electride, count as an atom's unless the density has a maximum there."], "caution": "The crystal's structure or ground state is in some doubt; see the notes after the results.", "structure": {"cell": {"a": 7.864, "b": 6.453, "c": 9.048}, "sites": [["La", "4a", 0.109, 0.0409, 0], ["Ge", "4a", 0.0677, 0.5248, 0.2286], ["S", "4a", 0.0275, 0.4024, 0.4844], ["S", "4a", 0.1728, 0.8377, 0.2982], ["S", "4a", 0.1862, 0.8395, 0.6944]], "relaxed_in": "r²SCAN", "starting_structure": "a calculated one from the Alexandria database"}, "values": {"mean_charges_e": {"La": 1.98, "Ge": 1.09, "S": -1.02}, "charges_of_unlike_sites_e": {"S1": -0.95, "S2": -1.05, "S3": -1.07}, "mean_basin_volumes_Å3": {"La": 21.0, "Ge": 14.2, "S": 26.5}}, "ground_state": {"method": "r²SCAN", "program": "our DFT code", "energy_above_hull_meV_per_atom": 122, "magnetic_order": "none"}, "notes_on_the_results": {"notes": ["The remaining notes are on the crystal's structure and ground state.", "Another structure of this formula, one from Alexandria in space group P2_1/c, lies 101 meV per atom below the crystal.", "The ground state's bands, in r²SCAN, touch or overlap only slightly, and that functional can close a real gap."]}, "run_times": {"this_property": ["Our DFT code, r²SCAN single point with Bader charges (20 atoms, 200 k-points): 27 s on 16 vCPUs (AMD EPYC)."]}}